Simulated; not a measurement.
{"formula": "MgGeP", "space_group": "P-3m1", "property": "electric field gradients and quadrupole couplings", "method": {"name": "r²SCAN", "program": "dft", "known_error": "In our tests on 74 crystals, 83 quadrupole couplings of various elements lay typically 10% from the measured ones, and within 25% four times in five, though small ones can be far off."}, "notes": ["The gradients are for atoms at rest. Vzz is the tensor's principal value of largest size. A coupling is the size of eQVzz/h, for the isotope's tabulated quadrupole moment Q (Stone, IAEA, INDC(NDS)-0833, 2021)."], "caution": "Some of these results are doubtful; see the notes after them.", "structure": {"cell": {"a": 4.247, "c": 8.658}, "sites": [["Mg", "2d", "1/3", "2/3", 0.1279], ["Ge", "2d", "1/3", "2/3", 0.5468], ["P", "2d", "1/3", "2/3", 0.816]], "relaxed_in": "r²SCAN", "starting_structure": "a calculated one from the Alexandria database"}, "values": {"sites": {"Mg": {"Vzz_1e21_V_per_m2": 2.91, "asymmetry": 0.0, "Vzz_axis": "along c (towards a neighbouring P)", "isotope": "25Mg", "quadrupole_coupling_size_MHz": 14.0, "highest_NQR_line_MHz": 4.2}, "Ge": {"Vzz_1e21_V_per_m2": -0.85, "asymmetry": 0.01, "isotope": "73Ge", "quadrupole_coupling_size_MHz": 4.05, "highest_NQR_line_MHz": 0.674}, "P": {"Vzz_1e21_V_per_m2": 8.83, "asymmetry": 0.0}}}, "ground_state": {"method": "r²SCAN", "program": "dft", "energy_above_hull_meV_per_atom": 109, "magnetic_order": "none"}, "notes_on_the_results": {"notes": ["At Ge and P, a coarser mesh of k-points may change the gradient by up to a quarter, or by 0.04 × 10²¹ V/m² where it is small.", "The remaining notes are on the crystal's structure and ground state.", "The crystal's relaxation began in space group C2/m with 6 atoms in the primitive cell, and ended within 0.03 Å of the higher symmetry of space group P-3m1."]}, "run_times": {"this_property": ["r²SCAN single point with electric field gradients, 2 runs (6 atoms): 9 s (1,350 k-points) and 15 s (2,888 k-points) on 16 vCPUs (AMD EPYC)."]}}